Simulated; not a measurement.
{"formula": "Pb4PoS3", "space_group": "Amm2", "property": "spin–orbit splittings at the band edges", "method": {"name": "r²SCAN with spin–orbit coupling", "program": "dft", "known_error": "In our tests on 11 semiconductors with no atom heavier than tellurium, r²SCAN's split-off energies were typically 5% under the measured ones (in Carrier and Wei, arXiv:cond-mat/0403409), while its gaps are usually too narrow, and its spin splittings have had only one test against measurement (Sakano et al., arXiv:1205.3005)."}, "notes": ["The bands, and so the gap, were made self-consistent with spin–orbit coupling, with no atom moved.", "The remaining notes are on the crystal's structure and ground state.", "Nearly all the compounds of Po from which the hull is built are copies of like elements' compounds, so a missing competing phase is likelier than usual.", "Without spin–orbit coupling, the gap in r²SCAN+rVV10 of a compound of Pb, Bi or Po can be far wider than the real one, as it is in PbTe and Bi₂Te₃.", "With spin–orbit coupling a gap in r²SCAN+rVV10 is usually too narrow, so it needn't be nearer the real one than the gap without."], "structure": {"cell": {"a": 4.32, "b": 12.251, "c": 8.76}, "sites": [["Pb", "2a", 0, 0, 0], ["Pb", "2a", 0, 0, 0.4579], ["Pb", "4e", 0.5, 0.2405, 0.2066], ["Po", "2b", 0.5, 0, 0.7352], ["S", "2b", 0.5, 0, 0.2356], ["S", "4d", 0, 0.2493, 0.9899]], "relaxed_in": "r²SCAN+rVV10", "starting_structure": "a guess, made by putting other elements into another crystal's structure, with its cell estimated from like compounds, by learned potentials and a fit to DFT's volumes"}, "values": {"r²SCAN_gap_without_the_coupling_eV": 0.56, "r²SCAN_gap_with_the_coupling_eV": 0.0}, "ground_state": {"method": "r²SCAN+rVV10", "program": "dft", "energy_above_hull_meV_per_atom": 56, "magnetic_order": "none"}, "notes_on_the_results": {"notes": ["With the coupling any gap is under 0.05 eV in this functional, so there are no band edges to tell of."]}, "run_times": {"this_property": ["r²SCAN single point, 2 runs (8 atoms): 14 s (54 k-points) and 70 s (180 k-points) on 4 vCPUs (Intel Xeon).", "r²SCAN single point with band energies (8 atoms, 96 k-points, bands at 118 k-points): 21 s on 16 vCPUs (Intel Xeon).", "r²SCAN single point with band energies (8 atoms, 96 k-points, bands at 18 k-points): 26 s on 4 vCPUs (Intel Xeon).", "r²SCAN+SOC single point with band energies (8 atoms, 72 k-points, with a search for the band edges over many further k-points): 4.3 min on 16 vCPUs (Intel Xeon).", "Together these used 83 vCPU-minutes."]}}